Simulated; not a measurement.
{"formula": "RuO2", "space_group": "P4_2/mnm", "property": "the optical frequencies, with the atoms that move in each", "method": {"name": "lattice dynamics at Γ, starting from the crystal as relaxed in r²SCAN0", "program": "our DFT code", "run_in": "r²SCAN0", "as_run": ["Our DFT code calculated the vibrations at Γ from displacements in r²SCAN0, for the relaxed crystal, in its magnetic order. The force constants come from a coarser k-mesh than usual, on which soft polar vibrations come out too soft."], "in_general": "The harmonic frequencies at the zone centre of the primitive cell are calculated in the ground state's own method and magnetic order, for a metal or an insulator. They leave out the longitudinal shift, anharmonicity and the rest of the zone, so they can't show that a crystal is stable. Against 15 or more crystals' measurements, r²SCAN's and HSE06's highest frequency was typically 2 or 3% off, more if soft. Our DFT code gives the force constants, or VASP the forces on displaced atoms, from which our own scripts take them. The scripts impose the crystal's symmetry and the acoustic sum rule, and find the modes."}, "notes": ["Our DFT code calculated the vibrations at Γ from displacements in r²SCAN0, for the relaxed crystal, in its magnetic order. The force constants come from a coarser k-mesh than usual, on which soft polar vibrations come out too soft."], "structure": {"cell": {"a": 4.48, "c": 3.097}, "sites": [["Ru", "2a", 0, 0, 0], ["O", "4f", 0.3045, 0.3045, 0]], "relaxed_in": "r²SCAN0", "starting_structure": "a measured one from the Crystallography Open Database"}, "values": {"lowest_optical_vibration_at_Γ_in_cm⁻¹": 178, "highest_vibration_at_Γ_without_the_longitudinal_shift_in_cm⁻¹": 826}, "notes_on_the_results": {"notes": ["Optical vibrations at Γ in cm⁻¹, each with the element that has the largest share of its kinetic energy: 178 (100% O), 188 (94% Ru), 322 (×2, 98% Ru), 379 (×2, 86% O), 409 (100% O), 529 (76% O), 586 (×2, 100% O), 605 (94% O), 654 (×2, 88% O), 729 (100% O), 826 (100% O).", "Each element's frequency in cm⁻¹, if one of its atoms moved in every primitive cell, all in step, with the other atoms held, as a root mean square over sites and directions: Ru 280 and O 552. That leaves out the forces between an atom and its own copies, the nearest 3.1 Å away, so an atom that moved alone could be far faster. The root mean square of all the frequencies at Γ, with the three acoustic ones as zero, is 479 cm⁻¹."]}, "run_times": {"this_calculation": ["Our DFT code, r²SCAN0 finite-difference Γ-point phonons with their ground state (6 atoms, 175 k-points, spin-polarised): 4.7 min on 16 vCPUs (AMD EPYC)."]}}